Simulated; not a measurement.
{"formula": "Ta5VW2", "space_group": "I4/mmm", "property": "relaxed structure and formation energy", "method": {"name": "r²SCAN", "program": "dft", "known_error": "On magnetic metals in our tests, it missed measured formation enthalpies by 0.08 eV per atom and volumes by 2% on average. Its competing phases and elements may have used any of our builds. Put on one zero, their energies agreed within 0.13 meV per atom in nine of ten, but about one magnetic run in fifty ended in another state."}, "notes": ["A learned potential took the relaxation's first steps, and DFT finished it. No distortion of lower symmetry was looked for, except any that an order of spins or orbitals brings, so the crystal may be unstable against one.", "The values with spin–orbit coupling rest on a further run, with no atom moved and the spins started along c. All the others leave it out.", "The hull is built from a list of measured and predicted phases of these elements, in the same method. Most of those were relaxed by a learned potential and then loosely by DFT, which in a few left the potential's cell as it was.", "In our tests the cohesive energies of 22 transition metals missed by 0.4 eV per atom on average, and a compound carries its elements' errors in proportion.", "The states at the Fermi level are averaged over about 0.1 eV.", "A label such as Ta1 counts that element's sites, in the structure's order.", "The formation energy is relative to bcc Ta, bcc V and bcc W.", "Our list of phases has no other structure of this formula, so none was compared.", "r²SCAN can give a metal moments that are too large, or that the real one lacks, and can choose the wrong order."], "caution": "Some of these results are doubtful; see the notes after them.", "structure": {"cell": {"a": 4.578, "c": 12.977}, "sites": [["Ta", "2a", 0, 0, 0], ["Ta", "8g", 0, 0.5, 0.1274], ["V", "2b", 0, 0, 0.5], ["W", "4e", 0, 0, 0.2498]], "relaxed_in": "r²SCAN", "before_relaxation": {"source": "a calculated one from the Alexandria database", "space_group": "I4/mmm", "cell": {"a": 4.58, "c": 13.084}, "sites": [["Ta", "2a", 0, 0, 0], ["Ta", "8g", 0, 0.5, 0.1267], ["V", "2b", 0, 0, 0.5], ["W", "4e", 0, 0, 0.2502]]}}, "values": {"formation_energy_eV_per_atom": -0.032, "energy_above_hull_meV_per_atom": 62, "cohesive_energy_eV_per_atom": 7.58, "band_gap_eV": 0.0, "states_at_fermi_level_per_eV_per_atom": 0.97, "unenhanced_sommerfeld_coefficient_mJ_per_K2_per_mol_of_atoms": 2.29, "density_g_per_cm3": 16.16, "volume_Å3_per_atom": 17.0, "magnetic_order": "antiferromagnetic", "kind_of_order_is_decided_in_this_method": true, "net_moment_μB_per_formula_unit": 0.0, "formation_energy_with_spin_orbit_eV_per_atom": -0.032, "band_gap_with_spin_orbit_eV": 0.0, "states_at_fermi_level_with_spin_orbit_per_eV_per_atom": 0.98, "dimensions_of_bonding": 3, "is_polar": false, "nearest_neighbours_Å": {"Ta–W": 2.79, "Ta–Ta": 2.82, "Ta–V": 2.82}, "neighbours": {"Ta1": "8 Ta at 2.82 Å, 4 V at 3.24 Å and 2 W at 3.24 Å", "Ta2": "4 W at 2.79 Å, 8 Ta (2 at 2.82 and 6 at 3.18 to 3.31 Å) and 2 V at 2.82 Å", "V": "12 Ta (8 at 2.82 and 4 at 3.24 Å) and 2 W at 3.25 Å", "W": "9 Ta (8 at 2.79 and 1 at 3.24 Å), 4 W at 3.24 Å and 1 V at 3.25 Å"}, "lowest_mixture_of_other_formulas": [{"formula": "Ta3W", "space_group": "Immm", "share_of_atoms": 0.5, "formation_energy_eV_per_atom": -0.064, "structure_is_from": "Alexandria"}, {"formula": "Ta2W", "space_group": "I4/mmm", "share_of_atoms": 0.25, "formation_energy_eV_per_atom": -0.079, "structure_is_from": "Alexandria"}, {"formula": "Ta2V3W", "space_group": "R-3m", "share_of_atoms": 0.25, "formation_energy_eV_per_atom": -0.171, "structure_is_from": "Alexandria"}], "energy_above_that_mixture_meV_per_atom": 62}, "notes_on_the_results": {"notes": ["In its magnetic order, a distortion strains the crystal by up to 0.4%, which is averaged out in the structure that is given."]}, "run_times": {"relaxation_and_ground_state": ["The learned potential PET-OMat, first guess at the structure, which DFT may not use (8 atoms): 11 s on 4 vCPUs (AMD EPYC).", "r²SCAN single point, 7 runs: from 5 s (8 atoms, 243 k-points, light settings) to 39 s (8 atoms, 800 k-points, spin-polarised) on 4 vCPUs (AMD EPYC), summing to 2.0 min.", "r²SCAN single point, 4 runs (16 atoms, spin-polarised): from 10 s (128 k-points, light settings) to 50 s (400 k-points) on 16 vCPUs (AMD EPYC), summing to 89 s.", "r²SCAN relaxation, 3 runs (spin-polarised): from 13 s (8 atoms, 256 k-points, 5 steps) to 62 s (16 atoms, 400 k-points, 4 steps) on 16 vCPUs (AMD EPYC), summing to 2.0 min.", "r²SCAN single point with band energies (16 atoms, 400 k-points, bands at 270 k-points, spin-polarised): 99 s on 16 vCPUs (AMD EPYC).", "r²SCAN single point with density of states (16 atoms, 100 k-points, 800-point k-mesh for the density of states, spin-polarised): 49 s on 16 vCPUs (AMD EPYC).", "r²SCAN+SOC single point with density of states (16 atoms, 100 k-points, 800-point k-mesh for the density of states): 2.1 min on 16 vCPUs (AMD EPYC).", "Together these used 2.3 vCPU-hours."]}}